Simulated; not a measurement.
{"formula": "NbAu", "space_group": "P4/mmm", "property": "Mössbauer parameters", "of": {"nucleus": "197Au"}, "method": {"name": "r²SCAN", "program": "dft", "known_error": "Those of linear gold(I) were 11 to 38% too small, and those of square-planar gold(III) up to 1.9 mm/s off, most of all where the measured one is near zero."}, "notes": ["Spin–orbit coupling is left out, which can move the gradients at and beside Au. In our tests it moved some heavy elements' by next to nothing, and Bi's in Bi₂Se₃ by over half.", "The line was fitted to shifts from −1.47 to +2.45 mm/s, so one outside that range may be further off."], "values": {"sites": {"Au": {"isomer_shift_mm_per_s": null, "quadrupole_splitting_mm_per_s": -1.85, "Vzz_1e21_V_per_m2": -17.4, "asymmetry": 0, "Vzz_axis": "along c"}}}, "structure": {"cell": {"a": 2.882, "c": 4.187}, "sites": [["Nb", "1a", 0, 0, 0], ["Au", "1d", 0.5, 0.5, 0.5]], "relaxed_in": "r²SCAN", "starting_structure": "a calculated one from the Alexandria database"}, "ground_state": {"method": "r²SCAN", "program": "dft", "energy_above_hull_meV_per_atom": 50, "magnetic_order": "none"}, "notes_on_the_results": {"notes": ["The parameters are for atoms at rest. Velocities are for the γ ray of 77.3 keV. The splitting has the sign of eQVzz, for the ground level's tabulated quadrupole moment Q of +547 mb (Stone, IAEA, INDC(NDS)-0833, 2021).", "At Au the isomer shift comes out as +3.86 mm/s.", "By Löwdin's projections in the DFT code, Au's d orbitals hold 9.53 electrons, and dxy + dx²−y² − (dxz + dyz)/2 − dz² is +0.06, with z along the axis of Vzz. These counts move charge from anions to cations, so they compare only between sites with like neighbours, and to about 0.03 electron. A positive imbalance makes Vzz more positive, but uneven p orbitals, which aren't counted, often outweigh it.", "The isomer shift is against a source in Pt, from the density at the nucleus by a straight line that is fitted to the measured shifts of 12 sites. It misses those by nearly a fifth of their range, so the shift isn't given as a value.", "The remaining notes are on the crystal's structure and ground state.", "Another structure of this formula, one from Alexandria in space group Cmme, lies 8 meV per atom below the crystal."]}, "run_times": {"this_property": ["r²SCAN single point with electric field gradients (2 atoms, 27,702 k-points): 57 s on 4 vCPUs (Intel Xeon).", "r²SCAN single point with electric field gradients on a coarser k-mesh as a check (2 atoms, 10,976 k-points): 20 s on 4 vCPUs (Intel Xeon).", "r²SCAN single point (2 atoms, 5,632 k-points): 15 s on 4 vCPUs (Intel Xeon).", "Together these used 6.1 vCPU-minutes."]}}